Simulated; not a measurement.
{"formula": "NbOBr2Cl", "space_group": "C2", "property": "spin–orbit splittings at the band edges", "method": {"name": "r²SCAN with spin–orbit coupling", "program": "dft", "known_error": "In our tests on 11 semiconductors with no atom heavier than tellurium, r²SCAN's split-off energies were typically 5% under the measured ones (in Carrier and Wei, arXiv:cond-mat/0403409), while its gaps are usually too narrow, and its spin splittings have had only one test against measurement (Sakano et al., arXiv:1205.3005)."}, "notes": ["The bands, and so the gap, were made self-consistent with spin–orbit coupling, with no atom moved.", "Coordinates of k are in the reciprocal axes of the conventional cell.", "The remaining notes are on the crystal's structure and ground state.", "The gap of a halide in r²SCAN+rVV10 is typically 25 to 35% too narrow, by our tests."], "structure": {"cell": {"a": 12.923, "b": 3.888, "c": 11.196, "beta": 117.55}, "sites": [["Nb", "4c", 0.1232, 0, 0.1997], ["O", "4c", 0.1126, 0.5435, 0.1837], ["Br", "4c", 0.1095, 0.0598, 0.9517], ["Br", "4c", 0.0993, 0.0513, 0.4024], ["Cl", "4c", 0.1787, 0.5524, 0.7145]], "relaxed_in": "r²SCAN+rVV10", "starting_structure": "a calculated one from the Open Quantum Materials Database"}, "values": {"r²SCAN_gap_without_the_coupling_eV": 2.32, "r²SCAN_gap_with_the_coupling_eV": 2.29, "valence_top_at": "near k = (0.83, 0, 0.08)", "conduction_bottom_at": "near k = (0.97, 0.11, 0.01)", "valence_spin_splitting_meV": 19, "valence_spin_splitting_coefficient_α_eV_Å": 0.12, "conduction_spin_splitting_meV": 5}, "ground_state": {"method": "r²SCAN+rVV10", "program": "dft", "energy_above_hull_meV_per_atom": 1, "magnetic_order": "none"}, "notes_on_the_results": {"notes": ["Without the coupling, neither edge is a threefold level that lies clear of the other bands, so no split-off energy is given.", "Spins at the valence edge: the band's two branches lie 19 meV apart. The edge lies 0.082 Å⁻¹ from the zone-boundary point k = (1, 0, 0), where time reversal makes them meet, and 2.9 meV higher than the band there. Near that point they part by 2αk, with a linear coefficient α of 0.12 eV Å along [3 0 −2] and next to nothing across it. The spins keep mostly to one axis, roughly along [2 0 3]. Their component along it makes up 100% of their squared length, with each direction of k weighted by its splitting squared. Rashba's pattern makes up 46% of the spins' squared length, with the same weights.", "Spins at the conduction edge: the band's two branches lie 5.4 meV apart. The edge lies 0.180 Å⁻¹ from the zone-boundary point k = (1, 0, 0), where time reversal makes them meet, and 20 meV lower than the band there. That is more than the splitting, so the edge has been moved by something else, and no linear coefficient describes it."]}, "run_times": {"this_property": ["r²SCAN single point, 2 runs (10 atoms): 9 s (36 k-points) and 12 s (160 k-points) on 4 vCPUs.", "r²SCAN single point with band energies (10 atoms, 36 k-points, bands at 99 k-points): 6 s on 16 vCPUs (AMD EPYC).", "r²SCAN single point with band energies (10 atoms, 36 k-points, bands at 33 k-points): 17 s on 4 vCPUs (Intel Xeon).", "r²SCAN+SOC single point with band energies (10 atoms, 36 k-points, with a search for the band edges over many further k-points): 20 s on 16 vCPUs (AMD EPYC).", "Together these used 9.5 vCPU-minutes."]}}